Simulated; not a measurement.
{"formula": "Ba6CaMg", "space_group": "I4/mmm", "property": "relaxed structure and formation energy", "method": {"name": "r²SCAN", "program": "dft", "known_error": "On alloys and other crystals with few anions or none in our tests, it missed measured formation enthalpies by 0.05 eV per atom and volumes by 1.5% on average. Its competing phases and elements may have used any of our builds. Put on one zero, their energies agreed within 0.13 meV per atom in nine of ten, but about one magnetic run in fifty ended in another state."}, "notes": ["A learned potential took the relaxation's first steps, and DFT finished it. No distortion of lower symmetry was looked for, except any that an order of spins or orbitals brings, so the crystal may be unstable against one.", "The hull is built from a list of measured and predicted phases of these elements, in the same method. Most of those were relaxed by a learned potential and then loosely by DFT, which in a few left the potential's cell as it was.", "The states at the Fermi level are averaged over about 0.1 eV.", "A label such as Ba1 counts that element's sites, in the structure's order.", "The formation energy is relative to bcc Ba, fcc Ca and hcp Mg.", "Our list of phases has no other structure of this formula, so none was compared."], "caution": "Some of these results are doubtful; see the notes after them.", "structure": {"cell": {"a": 6.487, "c": 21.916}, "sites": [["Ba", "4e", 0, 0, 0.2472], ["Ba", "8g", 0, 0.5, 0.1022], ["Ca", "2a", 0, 0, 0], ["Mg", "2b", 0, 0, 0.5]], "relaxed_in": "r²SCAN", "before_relaxation": {"source": "a calculated one from the Alexandria database", "space_group": "I4/mmm", "cell": {"a": 6.43, "c": 21.454}, "sites": [["Ba", "4e", 0, 0, 0.247], ["Ba", "8g", 0, 0.5, 0.1033], ["Ca", "2a", 0, 0, 0], ["Mg", "2b", 0, 0, 0.5]]}}, "values": {"formation_energy_eV_per_atom": 0.016, "energy_above_hull_meV_per_atom": 40, "cohesive_energy_eV_per_atom": 1.99, "band_gap_eV": 0.0, "states_at_fermi_level_per_eV_per_atom": 1.09, "unenhanced_sommerfeld_coefficient_mJ_per_K2_per_mol_of_atoms": 2.56, "density_g_per_cm3": 3.2, "volume_Å3_per_atom": 57.65, "magnetic_order": "antiferromagnetic", "kind_of_order_is_decided_in_this_method": true, "net_moment_μB_per_formula_unit": 0.0, "dimensions_of_bonding": 3, "is_polar": false, "nearest_neighbours_Å": {"Ba–Ca": 3.94, "Ba–Mg": 3.94, "Ba–Ba": 4.48}, "neighbours": {"Ba1": "12 Ba (4 at 4.54, 4 at 4.59 and 4 at 4.63 Å) [cuboctahedron]", "Ba2": "2 Ca at 3.94 Å, 2 Mg at 3.94 Å and 9 Ba at 4.48 to 4.63 Å", "Ca": "8 Ba at 3.94 Å [cube]", "Mg": "8 Ba at 3.94 Å [cube]"}, "lowest_mixture_of_other_formulas": [{"formula": "Ba", "share_of_atoms": 0.75}, {"formula": "CaMg2", "space_group": "P6_3/mmc", "share_of_atoms": 0.188, "formation_energy_eV_per_atom": -0.131, "structure_is_from": "the Materials Project"}, {"formula": "Ca", "share_of_atoms": 0.062}], "energy_above_that_mixture_meV_per_atom": 40}, "notes_on_the_results": {"notes": ["The relaxed crystal is itself among the listed phases, one from Alexandria.", "DFT often gives a metal weak moments that the real one lacks, so this one's may not be real.", "In its magnetic order, a distortion strains the crystal by up to 0.4%, which is averaged out in the structure that is given."]}, "run_times": {"relaxation_and_ground_state": ["The learned potential PET-MAD, first guess at the structure, which DFT may not use (8 atoms): 10 s on 4 vCPUs (AMD EPYC).", "r²SCAN single point, 10 runs: from 9 s (8 atoms, 64 k-points, light settings) to 66 s (8 atoms, 72 k-points, spin-polarised, light settings) on 4 vCPUs (AMD EPYC), summing to 6.3 min.", "r²SCAN single point, 5 runs (16 atoms, spin-polarised, light settings): from 17 s to 3.0 min (both of those: 32 k-points) on 16 vCPUs (AMD EPYC), summing to 4.9 min.", "r²SCAN relaxation, 5 runs (spin-polarised): from 21 s (8 atoms, 100 k-points, 2 steps) to 1.8 min (16 atoms, 75 k-points, 9 steps) on 16 vCPUs (AMD EPYC), summing to 5.3 min.", "r²SCAN single point with band energies (16 atoms, 120 k-points, bands at 72 k-points, spin-polarised): 1.9 min on 16 vCPUs (AMD EPYC).", "Together these used 3.6 vCPU-hours."]}}